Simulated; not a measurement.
{"formula": "CeSbBr6", "space_group": "C2/m", "property": "magnetic ground state among collinear orders", "method": {"name": "r²SCAN+rVV10", "program": "dft", "known_error": "On compounds of Ce, Yb and the actinides in our tests, it told rightly whether a magnet has a net moment or is an antiferromagnet in 29 of 41, and gave moments to 30 of 43 that have no magnetic order. Its competing phases and elements may have used any of our builds. Put on one zero, their energies agreed within 0.13 meV per atom in nine of ten, but about one magnetic run in fifty ended in another state."}, "notes": ["The moments are spins alone, and a site's is that within a sphere whose radius is about 0.4 of its atom's shortest bond.", "The values with spin–orbit coupling rest on a further run, with no atom moved and the spins started along c. All the others leave it out. A small change in Ce's spin doesn't show that the coupling matters little.", "r²SCAN leaves the 4f electron of trivalent Ce at the Fermi level, which can make an insulator a metal. A partly filled 4f shell has several states in r²SCAN, and a calculation can end in one that is up to 0.1 eV per atom above the lowest.", "The moment on Ce is the spin alone, without the orbital moment, which opposes the spin and is usually larger."], "caution": "Some of these results are doubtful; see the notes after them.", "values": {"magnetic_order": "ferromagnetic", "kind_of_order_is_decided_in_this_method": false, "net_moment_μB_per_formula_unit": 1.0, "magnetisation_T": 0.042, "site_moments_μB": {"Ce": 1.01}, "with_spin_orbit": {"sizes_of_spin_moments_μB": {"Ce": 1.0}, "net_spin_moment_μB_per_formula_unit": 0.99}, "without_it_on_the_same_k_points": {"sizes_of_spin_moments_μB": {"Ce": 1.01}, "net_spin_moment_μB_per_formula_unit": 1.0}, "list_of_orders": [{"order": "spins opposed in none of the Ce–Ce pairs at 6.81 Å and all at 7.06 Å", "energy_meV_per_magnetic_atom": -101}, {"order": "parallel spins", "energy_meV_per_magnetic_atom": 0}, {"order": "spins opposed in half of the Ce–Ce pairs at 6.81 Å and none at 7.06 Å", "energy_meV_per_magnetic_atom": 0.6}, {"order": "spins opposed in half of the Ce–Ce pairs at 6.81 Å and all at 7.06 Å", "energy_meV_per_magnetic_atom": 0.6}, {"order": "spins opposed in all of the Ce–Ce pairs at 6.81 Å and all at 7.06 Å", "energy_meV_per_magnetic_atom": 76}]}, "structure": {"cell": {"a": 7.07, "b": 11.658, "c": 7.054, "beta": 107.04}, "sites": [["Ce", "2a", 0, 0, 0], ["Sb", "2d", 0, 0.5, 0.5], ["Br", "4i", 0.2487, 0, 0.7404], ["Br", "8j", 0.2369, 0.3328, 0.7443]], "relaxed_in": "r²SCAN+rVV10", "starting_structure": "a calculated one from the Alexandria database"}, "ground_state": {"method": "r²SCAN+rVV10", "program": "dft", "energy_above_hull_meV_per_atom": 82}, "notes_on_the_results": {"notes": ["By their coarse meshes of k-points, the list's energies can be several meV off.", "The magnetic order is undecided, since the lowest states are too close to rank with confidence. One of them has opposed spins and no net moment, and the values are for another.", "No state is clearly lower than this one, of those found from 11 collinear starts. The list's distances and energies, per Ce, are from rougher runs with fewer k-points, on the structure relaxed from parallel spins. With the two compared states relaxed and with the full k-points, the best other state lies 0.2 meV per Ce lower. That is so slight that parallel spins are shown by convention. The list leaves out further states, from +76 up.", "The rougher runs and the final ones disagree by far more than their k-points explain, so they probably reached different fillings of the orbitals. So the differences from parallel spins in the list aren't couplings of the spins, and the order is in doubt.", "Beside the open 4f shell of trivalent Ce, the gap in r²SCAN+rVV10 usually opens at the 4f levels, and one of this size was typically a third of HSE06's in our tests."]}}